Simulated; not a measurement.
{"formula": "Sc2CrFe3", "space_group": "P6_3/mmc", "property": "electric field gradients and quadrupole couplings", "method": {"name": "r²SCAN", "program": "dft", "known_error": "In our tests on 74 crystals, none a known magnet or with a U, 83 quadrupole couplings lay typically 10% from the measured ones, but small ones can be far off, and in four salts with nearly degenerate d orbitals Fe's Mössbauer splittings were mostly 1.6 to 3 times too large."}, "notes": ["The gradients are for atoms at rest. Vzz is the tensor's principal value of largest size. A coupling is the size of eQVzz/h, for the isotope's tabulated quadrupole moment Q (Stone, IAEA, INDC(NDS)-0833, 2021).", "The gradients are those of the magnetic state, whose order, uneven filling of the orbitals or slight distortion can give a site a gradient or an asymmetry that the structure's symmetry forbids. Where it makes a site's atoms differ, the largest is given. An NQR line leaves out the hyperfine field of that order, which would split it.", "The remaining notes are on the crystal's structure and ground state.", "r²SCAN puts the magnetic metals Cr, Fe and Co too low in energy beside many of their compounds, so one that has been made can seem unstable, most of all where that element is among its competing phases.", "r²SCAN can give a metal moments that are too large, or that the real one lacks, and can choose the wrong order."], "caution": "Some of these results are doubtful; see the notes after them.", "structure": {"cell": {"a": 5.04, "c": 8.215}, "sites": [["Sc", "4f", "1/3", "2/3", 0.0647], ["Cr", "2a", 0, 0, 0], ["Fe", "6h", 0.8274, 0.6548, 0.25]], "relaxed_in": "r²SCAN", "starting_structure": "a calculated one from the Alexandria database"}, "values": {"sites": {"Sc": {"Vzz_1e21_V_per_m2": -1.33, "asymmetry": 0.0, "Vzz_axis": "along c (towards a neighbouring Sc)", "isotope": "45Sc", "quadrupole_coupling_size_MHz": 7.05, "highest_NQR_line_MHz": 1.51}, "Cr": {"Vzz_1e21_V_per_m2": -5.08, "asymmetry": 0.0, "isotope": "53Cr", "quadrupole_coupling_size_MHz": 18.4, "highest_NQR_line_MHz": 9.21}, "Fe": {"Vzz_1e21_V_per_m2": -3.98, "asymmetry": 0.18}}}, "ground_state": {"method": "r²SCAN", "program": "dft", "energy_above_hull_meV_per_atom": 85, "magnetic_order": "ferrimagnetic"}, "notes_on_the_results": {"notes": ["At Cr and Fe, a coarser mesh of k-points may change the gradient by up to a quarter, or by 0.04 × 10²¹ V/m² where it is small."]}, "run_times": {"this_property": ["r²SCAN single point with electric field gradients, 2 runs (12 atoms, spin-polarised): 29 s (600 k-points) and 34 s (1,352 k-points) on 16 vCPUs (AMD EPYC)."]}}